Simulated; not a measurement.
{"step": "Al(CH3O)I* → Al(CH3O)* + I*", "face": "D0₂₃-ZrAl₃(110)", "about": "Part of a network of reactions for the thermal atomic layer deposition of ZrAl3 on itself. The slab was cut from the crystal at rev-vdW-DF2's lattice (a = 4.007, c = 17.296 Å), and is 8.6 Å thick, with its lowest 57% of atoms held and Al outermost. In rev-vdW-DF2 it had the lowest surface energy of 26 endings of 5 low-index faces that aren't polar, each in its smallest cell, at chemical potentials midway between those of the film's equilibria with its two neighbouring solids. In rev-vdW-DF2's tests of this slab with Cl, CO and an adatom, a finer k-mesh than the energies' moved an energy of adsorption by up to 0.03 eV (1.9%), a wider cell (where the site was the same) by 0.01 eV (0.7%), and more held layers by 0.05 eV (3.6%), where the percentages are of those energies' mean size. The film is taken to be this form of the crystal, though it may grow in another, or be amorphous.", "method": "Plane-wave PAW DFT in our DFT code. rev-vdW-DF2 made the structures and vibrations, from starts that learned potentials proposed, and r²SCAN+rVV10, optB88-vdW and RPBE are single points on those structures. optB88-vdW is close kin to rev-vdW-DF2, so their agreement shows little, and RPBE has no dispersion, so it binds large fragments too weakly. A star marks what is adsorbed. Each fragment is alone in its cell on a clean face, where a film that grows is crowded and rough. Energies are electronic, with no zero-point energy unless they say so. The slab is Al66Zr18, with its lowest 48 atoms held, in a cell of 1.47 nm² by 25 Å, with a dipole correction. Its k-mesh is 2×2 shifted for structures and 3×3 shifted for energies, which are extrapolated from a Gaussian smearing of 0.2 eV. Each energy had a search for lower electronic states. rev-vdW-DF2's also tested for a magnet, and the other methods have spin only where it found one. Wavenumbers are with the slab held still, so by the reduced mass the stretch of a bond to one of its atoms is too low, by up to about half where that atom is much the lighter. Reactants and products are each at their lowest found, and apart, from runs that aren't among those timed here. Atoms count as bonded within 1.22 times the sum of their covalent radii plus 0.1 Å, and hollows of different stacking aren't told apart.", "search": "The learned potential PET-MAD began 18 scans and 40 guesses with the bonds half made, and refined the lowest, which it also tried at 24 other places. Another learned potential climbed from 32 copies of the lowest tops. DFT tried 4 of the lowest paths, and a lower one may exist. Moves between sites and conformers are taken to be faster than the step. One calculator jumped between all these structures, which is the likely cause of any warning on its trajectory's energy.", "known_errors": ["Against 15 barriers of small molecules on Ru, Rh, Ir and NiAl, derived from measurements (three are those of functionals that match molecular beams, one of them RPBE), the mean absolute error was 0.41 eV (46% of the mean size) in rev-vdW-DF2, 0.50 (55%) in r²SCAN+rVV10, 0.35 (39%) in optB88-vdW and 0.16 (18%) in RPBE. On average rev-vdW-DF2 put the 7 from the gas 0.56 eV (77%) too low, the 5 splittings on the surface 0.29 eV (31%) too low and the 3 recombinations 0.28 eV (22%) too high. In rev-vdW-DF2, 29 differences between them of over 0.2 eV (0.87 on average) were 58% off, and 86% had the right sign. So rev-vdW-DF2 missed our pass mark (0.2 eV and 25%, with differences under 50% off and 85% right in sign). RPBE met it. Trends between faces are barely tested. No measured case had a halogen, a precursor or a large ligand, or was on Mo or a silicide.", "In all 26 whole reactions that were checked against tabulated enthalpies (of metal halides, carbonyls and RuO₄), all four methods put the way from the gaseous precursor to the film too far uphill, by a mean 1.6 to 1.9 eV a molecule (47% to 57% of the mean size). Their spread doesn't show this error, and how it's shared among the steps is unknown.", "A random 162 steps were searched again on PET-MAD alone, about three times as hard and from another seed. In rev-vdW-DF2 its top was over 0.1 eV lower (about 14% of a typical barrier) in 24, and that much higher in 11. Only 10 of the lower ones were converged saddles that lead to the products, and those were at most 0.5 eV lower.", "As a test of the program alone, VASP made r²SCAN+rVV10 single points on the same structures for 1099 steps of smaller fragments without spin. Its barriers differed from our DFT code's by a mean 0.004 eV (0.6% of their mean size), and by at most 0.03."], "outcome": "The top is a saddle that was converged on DFT's forces, with a negative curvature along its mode. DFT relaxations from its two sides gave the structures before and after it. Those could stop at 0.05 eV/Å, so either may be a shelf and no true minimum.", "top_above_the_reactants_eV": {"rev-vdW-DF2": 0.44, "r²SCAN+rVV10": 0.55, "optB88-vdW": 0.46, "RPBE": 0.51, "range": "0.11 eV, 22% of their mean size (0.11 eV without RPBE)"}, "reaction_energy_eV": {"rev-vdW-DF2": 0.35, "r²SCAN+rVV10": 0.35, "optB88-vdW": 0.38, "RPBE": 0.39, "range": "0.04 eV, 11% of their mean size (0.03 eV without RPBE)", "signs": "agree"}, "rates": {"about": "By transition-state theory, at kT/h over the highest in free energy of the top and the two sides, with no tunnelling, diffusion or count of equivalent paths. Where two fragments meet, a constant is per site, and is to be multiplied by both coverages. The adsorbate's atoms vibrate harmonically on a rigid slab, with imaginary modes and those under 50 cm⁻¹ raised to that, which understates the entropy of what is loosely bound.", "°C": [200, 300, 400], "forward": {"rev-vdW-DF2_zero_point_change_to_the_top_eV": -0.02, "rev-vdW-DF2_prefactor_over_the_top_at_300_°C_per_s": "2.1e+12", "log10_rate_constant_per_s": {"rev-vdW-DF2": [7.8, 8.6, 9.2], "r²SCAN+rVV10": [6.6, 7.7, 8.4], "optB88-vdW": [7.6, 8.4, 9.0], "RPBE": [7.1, 8.0, 8.7], "range": [1.2, 0.9, 0.8], "range_without_RPBE": [1.2, 0.9, 0.8]}}, "backward": {"rev-vdW-DF2_zero_point_change_to_the_top_eV": 0.0, "rev-vdW-DF2_prefactor_over_the_top_at_300_°C_per_s": "2.4e+12", "log10_rate_constant_per_s": {"rev-vdW-DF2": [11.5, 11.6, 11.8], "r²SCAN+rVV10": [10.3, 10.7, 10.9], "optB88-vdW": [11.6, 11.7, 11.8], "RPBE": [11.1, 11.3, 11.5], "range": [1.3, 1.0, 0.9], "range_without_RPBE": [1.3, 1.0, 0.9]}}}, "in_rev-vdW-DF2": {"apart": {"Al(CH3O)I*": "Al to 4 Al and 1 Zr; O to 1 Al", "Al(CH3O)*": "Al to 4 Al and 1 Zr; O to 1 Al", "I*": "I to 2 Al"}, "along_the_path": {"before": {"eV_against_the_top_on_the_structures_mesh": -0.47, "parting_Al1–I7_Å": 2.55, "bonded": "Al to 4 Al and 1 Zr; O to 1 Al"}, "top": {"eV_against_the_top_on_the_structures_mesh": 0.0, "parting_Al1–I7_Å": 3.48, "bonded": "Al to 3 Al and 1 Zr; O to 1 Al; I to 1 Al"}, "after": {"eV_against_the_top_on_the_structures_mesh": -0.12, "parting_Al1–I7_Å": 4.35, "bonded": "Al to 4 Al and 1 Zr; O to 1 Al; I to 2 Al"}}, "at_the_top": {"bonds_to_the_slab_Å": {"Al1–Al(s)": [2.63, 2.75, 3.03], "Al1–Zr(s)": [2.73], "O6–Al(s)": [1.97], "I7–Al(s)": [2.7]}, "own_bonds_Å": {"C2–H3": 1.1, "C2–H4": 1.1, "C2–H5": 1.1, "Al1–O6": 1.84, "C2–O6": 1.45}, "bader_charge_e": -1.17, "bader_charges_e": {"Al1": 0.48, "C2": 0.45, "H3": 0.02, "H4": 0.03, "H5": 0.03, "O6": -1.47, "I7": -0.69}, "work_function_eV": {"clean": 4.21, "with_it": 4.1}, "d_band_centre_of_the_bonded_atoms_when_clean_eV": 1.24, "largest_move_of_a_slab_atom_Å": 0.25, "wavenumbers_cm-1": "44i 32 70 73 89 105 133 188 198 221 310 509 979 1129 1147 1418 1438 1443 2930 3006 3029", "structure_Å": "Al1 0.00 0.00 1.12; C2 2.46 -0.14 2.81; H3 2.74 0.92 2.68; H4 3.37 -0.75 2.84; H5 1.90 -0.26 3.74; O6 1.64 -0.58 1.70; I7 -3.06 -0.82 2.55; Zr(s) -0.40 -0.38 -1.55; Al(s) -0.95 2.26 0.18; Al(s) -2.83 0.15 0.04; Al(s) 2.27 -0.91 -0.13"}}, "run_times": ["a search for a fragment's poses with the learned potential PET-MAD (91 atoms): 901 s on 16 vCPUs (Intel Xeon).", "a search for a step's saddles with the learned potential PET-MAD (91 atoms): 1,258 s on 16 vCPUs (Intel Xeon).", "rev-vdW-DF2 search for a saddle and its ends in our DFT code, with the learned potential PET-MAD choosing the steps, 2 runs (91 atoms): 368 to 670 s each on 16 vCPUs (AMD EPYC).", "rev-vdW-DF2 relaxation of a slab in our DFT code (84 atoms): 34 s on 16 vCPUs (Intel Xeon).", "rev-vdW-DF2 single point on a slab in our DFT code, with a search for lower electronic states, 3 runs (84 to 91 atoms): 63 to 580 s each on 16 vCPUs (AMD EPYC, Intel Xeon).", "r²SCAN+rVV10 single point on a slab in our DFT code, with a search for lower electronic states, 2 runs (84 to 91 atoms): 99 to 336 s each on 16 vCPUs (AMD EPYC, Intel Xeon).", "optB88-vdW single point on a slab in our DFT code, with a search for lower electronic states, 2 runs (84 to 91 atoms): 56 to 65 s each on 16 vCPUs (AMD EPYC).", "RPBE single point on a slab in our DFT code, with a search for lower electronic states, 2 runs (84 to 91 atoms): 31 to 71 s each on 16 vCPUs (AMD EPYC, Intel Xeon).", "searches for saddles and their ends with a learned potential, and not DFT (91 atoms): 14 s on one shared H100.", "rev-vdW-DF2 force constants of an adsorbate by finite differences in our DFT code, 2 runs (91 atoms): 279 to 286 s each on 16 vCPUs (AMD EPYC)."]}